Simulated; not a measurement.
{"material": "amorphous SiO₂/largely crystalline HfO₂ with an oxide layer of 50% Mg and 50% Rb", "family": "dipole layers between amorphous silica and largely crystalline hafnia", "design": {"dopant": "Rb", "codopant": "Mg", "share": 50}, "added_cations_1e14_per_cm2": {"Mg": 3.63, "Rb": 3.63}, "method": "Learned potentials made this structure. NEP89 quenched the two films, and PET-MAD relaxed them, and then, with every mass set to 25 u, melted the middle of the stack at 5000 K, held it at 3200 K for 4.5 ps, cooled it to 1400 K in 9 ps and then to 100 K, and relaxed it. r²SCAN at 500 eV (PAW, Γ point, dipole correction) then relaxed it for up to 12 steps, towards 0.12 eV/Å. Atoms tagged 0 stayed where the potentials put them, and those tagged 2 moved as one body. The undoped stacks' and crystalline oxides' values were calculated beforehand in the DFT code, with the same PAW files. A threshold shift is the vacuum step of a blank, which is the same stack with a layer of HfO₂, less this stack's.", "check_against_measurements": "This method missed its check: for six elements, differences between mean shifts were 0.32 V off, where 0.25 was allowed and predicting no change gives 0.44. That supports a large change's direction, and not its size. The other quantities are unchecked. No measured shift was compared for Rb.", "limits": "There is no silicon channel, gate metal or fixed charge, and the layer was put at the interface by hand. The potentials have no explicit long-range electrostatics. PET-MAD's energies favour large dipoles more than r²SCAN's do, so it probably exaggerates differences between layers. The slab's free faces can set its gap. The melt's height is fixed by an assumed volume for each oxide, which the added thickness mostly repeats.", "note": "This is one small glass. Its step scatters from glass to glass by 0.6 to 1.2 V, depending on the layer, so only the mean of many is a prediction. A state's shares are as the DFT code divides it among the atoms, and another division would give other shares.", "zero_of_the_shifts": "The blank only adds HfO₂ to HfO₂, which should shift nothing, yet its vacuum step lies 0.26 ± 0.05 V from that of the stack with no layer, for an unknown cause. So the zero of these shifts is unsure by about that much, and those from the blank were mostly more negative than the measured ones.", "threshold_shift_of_all_cells_V": {"mean": -1.329, "standard_error": 0.092, "cells": 126, "mean_from_the_stack_with_no_layer": -1.071}, "r2SCAN": {"vacuum_step_hafnia_less_silica_eV": 0.782, "slab_gap_eV": 2.753, "highest_filled_state_shares": {"O": 0.94, "Si": 0.03, "Hf": 0.01, "Mg": 0.02, "Rb": 0.0}, "lowest_empty_state_shares": {"O": 0.64, "Si": 0.23, "Hf": 0.0, "Mg": 0.1, "Rb": 0.03}, "threshold_shift_V": -2.785, "largest_force_left_eV_per_angstrom": 0.115, "dopants": {"Mg": {"effective_coordination_number": 3.97, "oxygen_bond_angstrom": 1.986, "share_of_its_oxygens_on_Si": 0.62, "share_of_its_oxygens_on_Hf": 0.5}, "Rb": {"effective_coordination_number": 4.98, "oxygen_bond_angstrom": 2.793, "share_of_its_oxygens_on_Si": 0.86, "share_of_its_oxygens_on_Hf": 0.19}}, "Si_O_Si_bridges": 43, "oxygens_on_one_Si": 10, "O_O_bonds": 0}, "structure_from_the_learned_potentials": {"cell_angstrom": [10.5, 10.5, 29.0], "elements": "O O Si O Si Si Si O O O O Si O O O O O O O Si O Si O Si O Si Si O O Si O Si O O O O O Si O O Si O Si Si O O Si O O O O Si Si O O O Si O Si O O O O O O O O Si O Si Si O Hf O O Hf O Hf O O Hf O Hf O O O O O Hf Hf O O Hf O O O O Hf O O Hf O O O O O O O Hf Hf O O O O Hf O Hf O Hf Hf O O Hf Hf Hf O O Hf O O Hf O Hf O O O O Hf O Hf O O O O O O Mg Mg O O O Rb Rb Mg O Mg Rb Rb", "tags": "01110001101101101001010101101101101111000100010111111011000110001001110122111111122221211221121121211211112212212122222112221121222221112211212111111111111111", "positions_angstrom": [[1.367, 3.552, 9.093], [1.278, 4.976, 11.331], [6.945, 4.674, 9.642], [6.1, 7.02, 14.957], [2.68, 0.043, 7.298], [1.785, 3.06, 7.596], [7.221, 2.867, 5.982], [3.685, 0.431, 12.183], [8.805, 8.737, 10.86], [1.906, 1.447, 7.53], [6.828, 10.402, 11.653], [3.571, 9.324, 12.286], [5.672, 4.278, 8.685], [0.818, 7.554, 15.872], [4.709, 8.543, 13.17], [3.459, 10.0, 8.644], [5.358, 2.205, 11.849], [0.466, 3.497, 6.671], [2.461, 7.602, 8.623], [2.094, 0.999, 15.427], [6.526, 1.433, 5.58], [1.823, 6.58, 15.225], [8.234, 2.994, 7.334], [7.909, 10.127, 10.469], [9.153, 5.465, 6.604], [4.785, 7.88, 14.702], [5.183, 0.357, 15.392], [6.089, 9.77, 6.814], [10.306, 2.857, 11.184], [6.498, 1.284, 12.537], [8.081, 5.749, 8.922], [0.013, 8.918, 10.883], [1.39, 10.419, 16.411], [5.876, 3.805, 6.194], [10.207, 9.373, 14.143], [0.579, 7.489, 11.353], [3.676, 3.024, 13.621], [1.276, 3.459, 10.723], [10.291, 7.312, 7.917], [7.688, 7.738, 7.392], [4.943, 3.433, 7.505], [8.805, 0.938, 10.286], [8.811, 6.591, 7.725], [9.366, 3.856, 6.451], [3.839, 0.305, 6.15], [3.712, 8.556, 10.807], [5.399, 0.698, 6.546], [2.592, 2.642, 11.23], [9.417, 5.845, 12.386], [3.376, 7.147, 14.965], [2.175, 9.022, 13.036], [0.494, 6.099, 12.272], [8.761, 2.399, 11.01], [5.242, 8.067, 8.604], [7.873, 3.42, 10.12], [1.943, 2.452, 15.984], [3.756, 8.474, 9.176], [8.5, 3.417, 5.062], [6.584, 8.789, 7.982], [6.571, 5.595, 10.894], [1.342, 6.111, 13.648], [1.533, 9.385, 7.001], [3.312, 3.668, 7.295], [7.314, 9.8, 9.03], [6.141, 0.827, 14.074], [0.505, 9.265, 9.394], [5.182, 1.82, 7.737], [0.869, 10.002, 13.317], [7.929, 2.137, 12.43], [3.723, 2.097, 12.35], [1.046, 8.33, 8.18], [0.325, 10.208, 11.766], [8.431, 9.581, 22.404], [4.933, 0.517, 23.931], [6.776, 4.121, 18.349], [1.464, 0.059, 18.547], [10.341, 9.138, 18.261], [4.879, 5.248, 18.315], [8.504, 9.307, 20.165], [4.928, 9.325, 20.299], [10.123, 2.622, 19.669], [10.178, 5.449, 22.122], [1.426, 4.33, 22.408], [3.181, 0.193, 22.119], [3.179, 5.441, 22.113], [8.401, 9.414, 16.521], [10.181, 0.198, 22.111], [8.407, 6.757, 20.167], [1.432, 5.349, 18.437], [6.681, 6.917, 23.504], [1.429, 0.515, 23.932], [4.835, 4.778, 16.466], [4.798, 0.036, 18.533], [1.426, 2.957, 23.882], [10.068, 3.987, 18.212], [1.453, 6.751, 20.004], [4.926, 2.959, 23.886], [8.45, 5.364, 18.718], [3.178, 2.915, 21.926], [6.57, 9.383, 18.339], [6.644, 2.837, 19.862], [8.428, 5.769, 23.938], [3.234, 9.239, 18.317], [3.101, 3.955, 18.243], [1.441, 9.299, 20.261], [1.386, 4.072, 20.168], [10.179, 8.172, 21.925], [6.68, 8.17, 21.921], [6.675, 7.941, 19.812], [10.18, 6.919, 23.51], [4.93, 5.768, 23.927], [5.034, 6.803, 19.886], [10.181, 2.922, 21.924], [8.469, 4.02, 20.317], [3.181, 6.914, 23.501], [3.18, 8.166, 21.917], [10.182, 1.665, 23.506], [6.682, 0.198, 22.114], [6.681, 1.663, 23.509], [3.123, 2.674, 19.771], [1.37, 1.554, 20.022], [8.431, 0.516, 23.932], [1.43, 9.58, 22.403], [3.18, 1.664, 23.51], [10.243, 7.853, 19.821], [4.857, 4.069, 20.221], [8.43, 8.211, 23.877], [3.229, 7.854, 19.778], [4.929, 8.209, 23.875], [8.432, 2.957, 23.879], [4.93, 4.326, 22.407], [6.681, 5.445, 22.116], [8.43, 4.332, 22.409], [5.078, 1.558, 19.812], [8.093, 1.544, 19.433], [6.922, 6.706, 18.029], [1.432, 8.209, 23.876], [4.931, 9.58, 22.403], [3.137, 1.237, 18.298], [8.605, 10.295, 18.336], [1.432, 5.768, 23.933], [10.184, 1.139, 18.22], [6.675, 2.919, 21.928], [3.174, 6.474, 18.247], [5.621, 0.954, 16.8], [5.27, 9.206, 15.625], [8.261, 6.531, 11.047], [3.21, 3.83, 16.111], [3.637, 0.566, 15.059], [10.126, 6.454, 18.283], [1.819, 5.239, 16.154], [10.362, 3.581, 14.942], [4.008, 5.585, 12.154], [10.356, 9.119, 16.089], [1.356, 0.92, 13.93], [6.838, 8.173, 16.655], [7.846, 8.636, 13.693], [6.431, 4.225, 14.578]]}, "structure_after_r2SCAN": {"cell_angstrom": [10.5, 10.5, 29.0], "elements": "O O Si O Si Si Si O O O O Si O O O O O O O Si O Si O Si O Si Si O O Si O Si O O O O O Si O O Si O Si Si O O Si O O O O Si Si O O O Si O Si O O O O O O O O Si O Si Si O Hf O O Hf O Hf O O Hf O Hf O O O O O Hf Hf O O Hf O O O O Hf O O Hf O O O O O O O Hf Hf O O O O Hf O Hf O Hf Hf O O Hf Hf Hf O O Hf O O Hf O Hf O O O O Hf O Hf O O O O O O Mg Mg O O O Rb Rb Mg O Mg Rb Rb", "tags": "01110001101101101001010101101101101111000100010111111011000110001001110122111111122221211221121121211211112212212122222112221121222221112211212111111111111111", "positions_angstrom": [[1.367, 3.552, 9.093], [1.308, 4.971, 11.303], [6.959, 4.692, 9.64], [6.38, 7.032, 14.677], [2.68, 0.043, 7.298], [1.785, 3.06, 7.596], [7.221, 2.867, 5.982], [3.742, 0.418, 12.085], [8.785, 8.781, 10.88], [1.906, 1.447, 7.53], [6.779, 10.506, 11.554], [3.689, 9.309, 12.23], [5.672, 4.278, 8.685], [1.264, 7.435, 15.971], [4.892, 8.572, 13.039], [3.459, 10.0, 8.644], [5.319, 2.298, 11.836], [0.466, 3.497, 6.671], [2.461, 7.602, 8.623], [2.187, 0.835, 15.366], [6.526, 1.433, 5.58], [2.088, 6.454, 15.115], [8.234, 2.994, 7.334], [7.911, 10.166, 10.449], [9.153, 5.465, 6.604], [5.003, 7.824, 14.524], [5.272, 0.286, 15.302], [6.089, 9.77, 6.814], [10.312, 2.869, 11.171], [6.476, 1.365, 12.472], [8.081, 5.749, 8.922], [-0.008, 8.896, 10.875], [1.535, 10.194, 16.28], [5.876, 3.805, 6.194], [10.419, 8.968, 14.056], [0.517, 7.438, 11.28], [3.576, 2.94, 13.626], [1.281, 3.46, 10.722], [10.291, 7.312, 7.917], [7.688, 7.738, 7.392], [4.943, 3.433, 7.505], [8.838, 0.956, 10.259], [8.811, 6.591, 7.725], [9.366, 3.856, 6.451], [3.839, 0.305, 6.15], [3.767, 8.533, 10.775], [5.399, 0.698, 6.546], [2.584, 2.619, 11.206], [9.467, 5.764, 12.441], [3.647, 6.982, 14.744], [2.319, 8.937, 12.959], [0.528, 6.083, 12.258], [8.774, 2.421, 10.978], [5.242, 8.067, 8.604], [7.884, 3.423, 10.074], [2.047, 2.274, 15.946], [3.756, 8.474, 9.176], [8.5, 3.417, 5.062], [6.584, 8.789, 7.982], [6.577, 5.583, 10.906], [1.463, 6.164, 13.555], [1.533, 9.385, 7.001], [3.312, 3.668, 7.295], [7.314, 9.8, 9.03], [6.181, 0.857, 13.991], [0.505, 9.265, 9.394], [5.182, 1.82, 7.737], [0.977, 9.82, 13.289], [7.924, 2.183, 12.385], [3.698, 2.065, 12.323], [1.046, 8.33, 8.18], [0.362, 10.146, 11.785], [8.606, 9.316, 22.163], [5.108, 0.252, 23.691], [6.939, 3.926, 18.086], [1.637, -0.179, 18.398], [10.488, 8.917, 18.082], [4.987, 4.967, 18.053], [8.662, 9.058, 19.946], [5.113, 9.044, 20.066], [10.32, 2.421, 19.442], [10.353, 5.184, 21.882], [1.601, 4.065, 22.167], [3.356, -0.072, 21.879], [3.354, 5.176, 21.873], [8.598, 9.302, 16.301], [10.356, -0.067, 21.871], [8.586, 6.5, 19.959], [1.611, 5.126, 18.174], [6.856, 6.652, 23.264], [1.604, 0.25, 23.692], [4.993, 4.592, 16.163], [4.974, -0.204, 18.377], [1.601, 2.692, 23.642], [10.218, 3.752, 17.934], [1.639, 6.49, 19.746], [5.101, 2.694, 23.646], [8.631, 5.145, 18.488], [3.353, 2.65, 21.685], [6.75, 9.174, 18.117], [6.808, 2.627, 19.622], [8.603, 5.504, 23.698], [3.419, 9.0, 18.109], [3.295, 3.718, 17.995], [1.622, 9.022, 20.038], [1.537, 3.822, 19.884], [10.354, 7.907, 21.685], [6.855, 7.905, 21.681], [6.872, 7.695, 19.573], [10.355, 6.654, 23.27], [5.105, 5.502, 23.687], [5.245, 6.538, 19.548], [10.356, 2.657, 21.684], [8.64, 3.769, 20.065], [3.356, 6.649, 23.26], [3.355, 7.901, 21.676], [10.356, 1.4, 23.265], [6.857, -0.067, 21.874], [6.856, 1.398, 23.269], [3.303, 2.435, 19.541], [1.551, 1.316, 19.836], [8.606, 0.25, 23.691], [1.605, 9.315, 22.163], [3.355, 1.399, 23.27], [10.424, 7.594, 19.603], [5.025, 3.825, 19.969], [8.604, 7.946, 23.637], [3.415, 7.595, 19.534], [5.104, 7.944, 23.635], [8.607, 2.692, 23.639], [5.104, 4.061, 22.166], [6.856, 5.18, 21.875], [8.605, 4.067, 22.169], [5.25, 1.322, 19.626], [8.218, 1.316, 19.172], [7.244, 6.541, 17.732], [1.607, 7.944, 23.636], [5.106, 9.315, 22.163], [3.31, 0.984, 18.107], [8.772, 10.099, 18.166], [1.607, 5.503, 23.693], [10.363, 0.921, 18.043], [6.85, 2.654, 21.688], [3.342, 6.244, 17.977], [5.772, 0.855, 16.686], [5.412, 9.131, 15.489], [8.213, 6.535, 11.257], [3.399, 3.597, 15.701], [3.732, 0.454, 14.927], [10.301, 6.224, 18.041], [2.027, 5.018, 15.871], [10.422, 3.325, 15.031], [4.096, 5.451, 12.236], [10.554, 8.84, 16.016], [1.377, 0.76, 13.903], [7.071, 8.032, 16.458], [7.93, 9.112, 13.708], [7.038, 4.383, 14.761]]}, "run_times": ["melt and quench of 2 cells with the learned potential PET-MAD, 64 runs (158 atoms): 4,064 to 5,571 s each on 4 vCPUs (AMD EPYC).", "r²SCAN relaxation, 126 runs (158 atoms): 115 to 1,168 s each on 16 vCPUs (AMD EPYC, Intel Xeon).", "HSE06 single point, 4 runs (158 atoms): 514 to 966 s each on 16 vCPUs (AMD EPYC, Intel Xeon)."]}